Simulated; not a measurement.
{"formula": "MgZr2Pd2Zn2", "space_group": "C2/m", "property": "optical response and colour of a metal", "method": {"name": "r²SCAN", "program": "dft", "known_error": "In our tests on 21 metals, its reflectance near 633 nm missed the measured one by 4 percentage points in the median, but by 19 to 28 in copper, TiN and AuAl₂, and in an earlier test by 38 in VN."}, "notes": ["The spectrum is that of independent particles, without local fields or spin–orbit coupling. The free electrons' damping isn't calculated, but taken as 0.1 eV. The transitions between bands are smeared by 0.1 eV, and their lifetimes, which would smooth peaks and dips, are left out.", "A reflectance is a flat surface's at normal incidence, and the colour is that of its mirror reflection in daylight. They and ε are means over polarisations. The film is free-standing and has that mean ε, and the sunlight is AM1.5G. The sphere is far smaller than the wavelength, and a value for a range is a mean over photon energy.", "The lowest plasmon is taken as the first energy at which ε₁ rises through zero with an ε₂ under 2, or under 5 if that zero is sharp. The strongest peak of energy loss can lie far higher. Over 8 eV ε₁ often grazes zero, so the plasmon can be many eV wide, and another zero could have counted. Its energy hasn't been tested against measurement."], "structure": {"cell": {"a": 9.189, "b": 4.396, "c": 6.378, "beta": 109.17}, "sites": [["Mg", "2a", 0, 0, 0], ["Zr", "4i", 0.3583, 0, 0.2438], ["Pd", "4i", 0.3494, 0, 0.7966], ["Zn", "4i", 0.1146, 0, 0.4397]], "relaxed_in": "r²SCAN", "starting_structure": "a calculated one from the Alexandria database"}, "values": {"unscreened_plasma_energy_of_free_electrons_eV": 3.61, "least_unscreened_plasma_energy_over_polarisations_eV": 3.25, "polarisation_of_plasmon_and_onset": "in the direction in which the crystal conducts best", "lowest_plasmon_eV": 13.25, "interband_onset_eV": null, "reflectance_percent": {"450 nm": 49, "550 nm": 55, "633 nm": 58, "650 nm": 58}, "permittivity_at_633_nm": {"ε1": -5.2, "ε2": 20}, "interband_ε2": {"0.5 eV": 54, "0.75 eV": 45, "1 eV": 43, "1.25 eV": 31, "1.5 eV": 26, "2 eV": 19, "3 eV": 9.3, "5 eV": 9.8}, "plasmonic_quality_−ε1/ε2_at_633_nm": 0.26, "colour_CIELAB": {"L*": 79, "a*": 1, "b*": 7, "C*": 7}, "sunlight_absorbed_by_an_opaque_piece_percent": 41, "daylight_through_a_10_nm_film_percent": 28, "width_of_hyperbolic_range_eV": 0.0, "absorption_of_a_small_sphere_in_water_um2_per_um3": {"400 to 700 nm": 20, "700 to 1350 nm": 5.2}, "mean_interband_ε2_from_800_to_2500_nm": 39}, "ground_state": {"method": "r²SCAN", "program": "dft", "energy_above_hull_meV_per_atom": 54, "magnetic_order": "none"}, "notes_on_the_results": {"notes": ["The free electrons' plasma energy is 3.61 eV (3.8 along b, 3.7 at 16° from c and 3.2 at 35° from a). The plasmon is given for light polarised in the direction in which the crystal conducts best. That polarisation's ε₁ first rises through zero at 2.98 eV, but with an ε₂ of 9.0 that is too damped to count as a plasmon. The lowest zero that is sharp, or has little loss, is the plasmon at 13.25 eV.", "For light polarised in the direction in which the crystal conducts best, the ε₂ of the transitions between bands is already over 1 at 0.3 eV, the lowest energy that is looked at, so no onset is given. A clear window, in which it stays under 1 just above the plasmon, is looked for only where the plasmon lies under 5 eV.", "At 633 nm, by axis, ε is −13 + 25i at 47° from a, −3.6 + 16i along b and 0.50 + 20i at 28° from c. Depending on the polarisation, the reflectance runs from 54 to 66%, a contrast of 12 points.", "The absorption of a small sphere of it in water has no strong, clear peak between 0.5 and 5 eV, but rises to 50 μm² per μm³ by 5 eV. The sphere's plasmon needs ε₁ near −3.5 and a small ε₂.", "From 2.69 eV to 5.23 eV, ε₁ is negative for one polarisation and positive for another, and that is the widest of several such stretches. But to count as hyperbolic it has to be larger in size than ε₂ in both, and no such range is 0.05 eV wide. Within that stretch it comes nearest at 3.20 eV, where ε is −2.7 + 8.0i nearly perpendicular to the bc plane and 2.1 + 9.7i at 4° from c."]}, "run_times": {"this_property": ["r²SCAN single point with independent-particle optics (7 atoms, 480 k-points, 240-point k-mesh for the optics, 105 bands, k·p interpolation between the k-points): 94 s on 4 vCPUs (AMD EPYC)."]}}